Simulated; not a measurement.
{"material": "NiSb", "space_group": "P6_3/mmc (194)", "method": "Plane-wave PAW DFT in our DFT code, on a perfect, fully ordered crystal, which may really be disordered, or stable only at another pressure or temperature. The main method, r²SCAN, relaxed it at 0 K within its space group, and searched its primitive cell for a lower electronic or magnetic state. Its Fermi surface is in r²SCAN, PBEsol, LAK (the meta-GGA of Lebeda, Aschebrock and Kümmel), HSE06 and r²SCAN with spin–orbit coupling, all from that structure and any moments, with no further search. Spin–orbit coupling is left out unless it's named. The interpolated bands were cut into sheets at a row of energies, for a thermal mean at 295 K, and Chambers's formula was summed over the electrons' semiclassical orbits on them, without magnetic breakdown. Except in any section on phonons, the scattering isn't calculated. Every state is assumed to have either the same mean free path λ or the same relaxation time, whose size then cancels from the weak-field Hall coefficient. In r²SCAN with spin–orbit coupling the sheets are the program's coarser ones, since the run with the usual ones failed. The Hall tensors for assumed scattering in r²SCAN with spin–orbit coupling, at 295 K, and any bands' parts of them, come instead from further runs, in which our own code summed the weak-field limit of Chambers's formula over the sheets' triangles, with no orbits. Those sheets were cut at the usual accuracy, though in r²SCAN with spin–orbit coupling without the program's optional refinement.", "definitions": "The Hall tensor R is that of E = (R B) × J, and is negative for electrons. Its mean is a third of its trace. The Hall density is 1/|eR|, from that mean, and counts the carriers only for a single round pocket. ρλ is the resistivity times an equal path, and its mean is that of the mean conductivity. The Hall mobility is the size of the mean R over the mean resistivity, so in an anisotropic metal it mixes directions. It's left out where the anisotropy is extreme, or puts it above the mobility for every choice of axes. The ballistic conductance is per area of the named plane. x lies along a, y in the plane of a and b, and z at right angles to both.", "tests": "Our tests, as shares of a Hall tensor's largest component (or of 0.5e-10 m³/C, if that is more), for assumed scattering: in the main method, finer meshes and sheets moved about 4,000 metals' tensors at 0 K by a median 0.3%, about one in 100 by over 10%, and the worst by 56%. Our own sum over the triangles stands in for the orbits where the usual sheets failed, where ρλ differs over tenfold between directions, or where the tensors at 0 and 295 K lie very far apart. In PBEsol, VASP with BoltzTraP2 repeated 131 cells of up to 8 atoms within a median 2.5% for equal paths and 5% for equal times, though a tenth were over about 20% off, and the worst 73%. The finer settings moved the mean transverse magnetoresistance at 100 T nm by a median 0.3% of itself and up to 20%, where it's over 0.001%. HSE06's k-mesh is twice as coarse as the others', and neither it nor the phonons' meshes were tested.", "lab_check": "Our Hall coefficients missed their lab check, which was fixed beforehand for equal paths. In 15 nonmagnetic compounds at room temperature, two of them silicides and none an aluminide, the main method's differed from the measured ones by a median 59%, with one sign wrong, and 5 of 14 elements' signs were wrong too. For equal times the compounds' differed by 57%, with no sign wrong. With the phonons' own scattering they differed by 39%, with no sign wrong, in the 14 that gave a value. Most of the measurements are of films or were read off figures, and three doubtful ones were left out. Other studies of three of our worst misses, which we looked for only afterwards, differ from those used by up to tenfold and lie nearer to ours, so these figures may overstate our errors up to twofold.", "series": ["The Ni–Sb system: Hall coefficients", "Crystals in P6_3/mmc with 2 Sb and 2 X in the primitive cell: Hall coefficients", "Crystals in P6_3/mmc with 2 Ni and 2 X in the primitive cell: Hall coefficients"], "doubts": ["Some of these results are doubtful; see the notes after them."], "with_the_phonons'_scattering": {"method": "The linearised Boltzmann equation was solved at 295 K, at each functional's own 0 K lattice and without spin–orbit coupling, with harmonic phonons and their couplings from density-functional perturbation theory. It leaves out thermal expansion, anharmonicity, defects and all other scattering. The mean free path is ρλ over the resistivity, averaged over three axes.", "doubts": ["Some of these results are doubtful; see the notes after them."], "by_method": {"r²SCAN": {"Hall_coefficient_1e-10_m3_C": {"field along a": 0.248, "field along c": -1.55, "mean": -0.353}, "resistivity_uohm_cm": {"along a": 7.62, "along c": 9.86, "mean": 8.25}, "mean_free_path_nm": 12.2, "Hall_mobility_cm2_V_s": 4.3, "cell_lengths_A": [3.932, 3.932, 5.117]}, "PBEsol": {"Hall_coefficient_1e-10_m3_C": {"field along a": 0.05, "field along c": -1.56, "mean": -0.487}, "resistivity_uohm_cm": {"along a": 7.9, "along c": 10.3, "mean": 8.58}, "mean_free_path_nm": 11.1, "Hall_mobility_cm2_V_s": 5.7, "cell_lengths_A": [3.917, 3.917, 5.068]}, "RPBE": {"Hall_coefficient_1e-10_m3_C": {"field along a": -0.187, "field along c": -1.72, "mean": -0.699}, "resistivity_uohm_cm": {"along a": 9.98, "along c": 12.9, "mean": 10.8}, "mean_free_path_nm": 8.96, "Hall_mobility_cm2_V_s": 6.5, "cell_lengths_A": [4.009, 4.009, 5.205]}}, "the_resistivity's_lab_check": "This method missed its lab check. At room temperature the main method differed from the measured phonon-limited resistivities of 10 compounds by a factor of 1.6 on average (7 too low). Studies of one compound can differ by 70%. It differed from 16 less certain values, most of which include defects' resistance, by a factor of 1.9 on average (15 too low).", "notes_on_the_results": {"doubts": ["In PBEsol the resistivity hadn't converged with the scattering's mesh."]}}, "Hall_coefficient_at_295_K_for_assumed_scattering_1e-10_m3_C": {"r²SCAN": {"equal_mean_free_paths": {"field along a": 0.639, "field along c": -0.994, "mean": 0.095}, "equal_relaxation_times": {"field along a": 0.814, "field along c": -0.705, "mean": 0.308}}, "PBEsol": {"equal_mean_free_paths": {"field along a": 0.483, "field along c": -1.05, "mean": -0.027}, "equal_relaxation_times": {"field along a": 0.638, "field along c": -0.867, "mean": 0.136}}, "LAK": {"equal_mean_free_paths": {"field along a": 0.93, "field along c": -0.82, "mean": 0.346}, "equal_relaxation_times": {"field along a": 1.05, "field along c": -0.553, "mean": 0.514}}, "HSE06": {"equal_mean_free_paths": {"field along a": 0.788, "field along c": -0.829, "mean": 0.249}, "equal_relaxation_times": {"field along a": 0.938, "field along c": -0.429, "mean": 0.482}}, "r²SCAN with spin–orbit coupling": {"equal_mean_free_paths": {"field along a": 0.671, "field along c": -1.03, "mean": 0.104}, "equal_relaxation_times": {"field along a": 0.823, "field along c": -0.95, "mean": 0.232}}}, "its_mean_for_equal_paths": {"sign": "It's within 0.05e-10 m³/C of zero in at least one method, so its sign is unsure.", "range_across_methods_1e-10_m3_C": 0.373, "as_percent_of_their_mean_size": 230.0}, "by_band_in_r²SCAN_for_equal_paths": {"about": "The bands near the Fermi level, upwards in energy, but for those with next to no part. Two that a screw axis sticks together on a face of the zone count as one.", "bands": [{"percent_of_the_conductivity": 21.5, "part_of_the_mean_Hall_coefficient_1e-10_m3_C": 0.941}, {"percent_of_the_conductivity": 78.5, "part_of_the_mean_Hall_coefficient_1e-10_m3_C": -0.846}]}, "magnetoresistance": {"about": "The rise of the resistivity in a field, in % and to no finer than 0.001, for equal paths. It depends only on the field times the path. A mean is over fields and currents along x, y and z. These values have no lab check.", "transverse_mean": {"r²SCAN": {"100 T nm": 0.72, "1000 T nm": 25.0}, "PBEsol": {"100 T nm": 0.73, "1000 T nm": 25.0}, "LAK": {"100 T nm": 0.75, "1000 T nm": 24.0}, "HSE06": {"100 T nm": 0.76, "1000 T nm": 24.0}, "r²SCAN with spin–orbit coupling": {"100 T nm": 1.2, "1000 T nm": 35.0}}, "longitudinal_mean": {"r²SCAN": {"100 T nm": 0.46, "1000 T nm": 9.9}, "PBEsol": {"100 T nm": 0.45, "1000 T nm": 10.0}, "LAK": {"100 T nm": 0.5, "1000 T nm": 9.8}, "HSE06": {"100 T nm": 0.48, "1000 T nm": 9.6}, "r²SCAN with spin–orbit coupling": {"100 T nm": 0.37, "1000 T nm": 8.1}}, "in_r²SCAN_at_100_T_nm": {"field along x": {"current along x": 0.41, "current along y": 0.62, "current along z": 0.58}, "field along y": {"current along x": 0.62, "current along y": 0.41, "current along z": 0.58}, "field along z": {"current along x": 0.96, "current along y": 0.96, "current along z": 0.57}}}, "Fermi_surface": {"r²SCAN": {"rho_lambda_1e-16_ohm_m2": {"along a": 9.93, "along c": 10.4, "mean": 10.1}, "mean_speed_1e5_m_s": 8.51, "ballistic_conductance_1e15_S_m2": {"(0001)": 0.787, "(10-10)": 0.757, "(11-20)": 0.76, "(10-11)": 0.736}}, "PBEsol": {"rho_lambda_1e-16_ohm_m2": {"along a": 9.4, "along c": 10.2, "mean": 9.65}, "mean_speed_1e5_m_s": 7.84, "ballistic_conductance_1e15_S_m2": {"(0001)": 0.807, "(10-10)": 0.793, "(11-20)": 0.8, "(10-11)": 0.771}}, "LAK": {"rho_lambda_1e-16_ohm_m2": {"along a": 10.4, "along c": 10.8, "mean": 10.5}, "mean_speed_1e5_m_s": 8.81, "ballistic_conductance_1e15_S_m2": {"(0001)": 0.763, "(10-10)": 0.724, "(11-20)": 0.726, "(10-11)": 0.703}}, "HSE06": {"rho_lambda_1e-16_ohm_m2": {"along a": 10.3, "along c": 11.0, "mean": 10.5}, "mean_speed_1e5_m_s": 11.0, "ballistic_conductance_1e15_S_m2": {"(0001)": 0.753, "(10-10)": 0.723, "(11-20)": 0.735, "(10-11)": 0.706}}, "r²SCAN with spin–orbit coupling": {"rho_lambda_1e-16_ohm_m2": {"along a": 10.0, "along c": 10.7, "mean": 10.2}, "mean_speed_1e5_m_s": 8.24, "ballistic_conductance_1e15_S_m2": {"(0001)": 0.772, "(10-10)": 0.748, "(11-20)": 0.751, "(10-11)": 0.726}}}, "at_0_K": {"Hall_coefficient_1e-10_m3_C": {"r²SCAN": {"equal_mean_free_paths": {"field along a": 0.639, "field along c": -0.995, "mean": 0.095}, "equal_relaxation_times": {"field along a": 0.811, "field along c": -0.691, "mean": 0.31}}}, "largest_change_of_a_component_with_finer_meshes_and_sheets_in_r²SCAN": {"equal_mean_free_paths": {"1e-10_m3_C": 0.0, "percent_of_the_largest_component": 0.0}, "equal_relaxation_times": {"1e-10_m3_C": 0.003, "percent_of_the_largest_component": 0.3}}}, "copper_calculated_likewise": {"Hall_coefficient_at_295_K_1e-10_m3_C": {"with_the_phonons'_scattering": {"r²SCAN": -0.399, "PBEsol": -0.389, "RPBE": -0.477}, "equal_mean_free_paths": {"r²SCAN": -0.357, "PBEsol": -0.358, "LAK": -0.35, "HSE06": -0.375}, "equal_relaxation_times": {"r²SCAN": -0.452, "PBEsol": -0.453, "LAK": -0.444, "HSE06": -0.472}}, "transverse_magnetoresistance_at_100_T_nm_percent": {"r²SCAN": 0.027, "PBEsol": 0.027, "LAK": 0.027, "HSE06": 0.028}}, "structure_in_r²SCAN": {"conventional_cell": {"lengths_A": [3.9318, 3.9318, 5.1175], "angles_deg": [90.0, 90.0, 120.0]}, "primitive_vectors_A": [[3.9318, 0.0, 0.0], [-1.9659, 3.4051, 0.0], [0.0, 0.0, 5.1175]], "fractional_sites": [["Ni", 0.0, 0.0, 0.0], ["Ni", 0.0, 0.0, 0.5], ["Sb", 0.3333, 0.6667, 0.25], ["Sb", 0.6667, 0.3333, 0.75]]}, "notes_on_the_results": {"doubts": ["In HSE06 the program warned of a possible lower state, with a gap or unpaired spins, though true metals can get that warning too. None was searched for.", "The mean Hall coefficient's sign depends on the scattering: r²SCAN's for equal paths is the opposite of that for the phonons' own scattering in r²SCAN, PBEsol and RPBE, and so may be wrong.", "In r²SCAN its bands' parts of the mean Hall coefficient for equal paths nearly cancel, so unequal scattering could change even its sign."]}, "run_times": ["r²SCAN relaxation of the crystal, with a search for lower electronic states, in our DFT code (4 atoms): 109 s on 32 vCPUs (Intel Xeon).", "r²SCAN Fermi sheets at 295 K, with their orbits in a magnetic field, in our DFT code (4 atoms): 165 s on 16 vCPUs (Intel Xeon).", "r²SCAN Fermi sheets at 0 K, with their orbits in a magnetic field, in our DFT code, 2 runs (4 atoms): 16 to 45 s each on 16 vCPUs (AMD EPYC, Intel Xeon).", "PBEsol Fermi sheets at 295 K, with their orbits in a magnetic field, in our DFT code (4 atoms): 359 s on 16 vCPUs (AMD EPYC 9755).", "LAK Fermi sheets at 295 K, with their orbits in a magnetic field, in our DFT code (4 atoms): 184 s on 16 vCPUs (AMD EPYC 9755).", "HSE06 Fermi sheets at 295 K, with their orbits in a magnetic field, in our DFT code (4 atoms): 100 s on 16 vCPUs (AMD EPYC).", "r²SCAN with spin–orbit coupling Fermi sheets at 295 K, with their orbits in a magnetic field, in our DFT code, in which at least one calculation stopped for want of memory: 111 s on 16 vCPUs (AMD EPYC 9755).", "r²SCAN with spin–orbit coupling Fermi sheets at 295 K, with their orbits in a magnetic field, in our DFT code (4 atoms): 64 s on 16 vCPUs (Intel Xeon).", "r²SCAN phonons and their Hall coefficient, in our DFT code (4 atoms): 482 s on 32 vCPUs (AMD EPYC).", "PBEsol relaxation of the crystal, with a search for lower electronic states, in our DFT code (4 atoms): 43 s on 32 vCPUs (AMD EPYC).", "PBEsol phonons and their Hall coefficient, in our DFT code (4 atoms): 372 s on 32 vCPUs (AMD EPYC).", "RPBE relaxation of the crystal, with a search for lower electronic states, in our DFT code (4 atoms): 21 s on 32 vCPUs (AMD EPYC).", "RPBE phonons and their Hall coefficient, in our DFT code (4 atoms): 338 s on 32 vCPUs (AMD EPYC).", "r²SCAN with spin–orbit coupling Fermi sheets at 295 K, for the sum over their triangles, in our DFT code (4 atoms): 48 s on 16 vCPUs (Intel Xeon)."]}